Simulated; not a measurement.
{"formula": "CsScH2As2O8", "space_group": "P2_1/c", "property": "Bader charges", "method": {"name": "r²SCAN, with Bader's analysis of the density", "program": "our DFT code", "known_error": "In our tests on over 100 crystals, our DFT code's and VASP's mean charges of an element differed by 0.01 e in the median, and by about 0.3 e at most, in perchlorates, where our DFT code's match a calculation with all the electrons."}, "notes": ["Sites are numbered by element in the order of the structure's list, and are given only where an element's atoms differ by 0.05 e or more.", "A Bader charge is not an oxidation state: in a salt it's usually smaller, and in an alloy it also counts how the atoms share the space.", "Our own script averages the atoms' charges, and gives any maximum of the density on a bond between two like atoms of a non-metal or metalloid to those atoms.", "The remaining notes are on the crystal's structure and ground state.", "The gap in r²SCAN is typically 20 to 30% too narrow, by our tests."], "structure": {"cell": {"a": 5.559, "b": 9.405, "c": 15.026, "beta": 95.66}, "sites": [["Cs", "4e", 0.2338, 0.0048, 0.3925], ["Sc", "4e", 0.2459, 0.0351, 0.8466], ["H", "4e", 0.243, 0.7076, 0.5378], ["H", "4e", 0.3279, 0.1916, 0.6718], ["As", "4e", 0.2143, 0.1499, 0.0595], ["As", "4e", 0.2785, 0.7503, 0.1892], ["O", "4e", 0.0713, 0.6308, 0.7123], ["O", "4e", 0.0749, 0.6141, 0.4241], ["O", "4e", 0.229, 0.5914, 0.2327], ["O", "4e", 0.2418, 0.1794, 0.9518], ["O", "4e", 0.2579, 0.7072, 0.0753], ["O", "4e", 0.2809, 0.183, 0.6062], ["O", "4e", 0.4102, 0.0317, 0.1063], ["O", "4e", 0.4374, 0.1955, 0.7792]], "relaxed_in": "r²SCAN", "starting_structure": "a measured one from the Crystallography Open Database"}, "values": {"mean_charges_e": {"Cs": 0.91, "Sc": 2.2, "H": 0.64, "As": 2.85, "O": -1.26}, "charges_of_unlike_sites_e": {"O1": -1.26, "O2": -1.28, "O3": -1.28, "O4": -1.27, "O5": -1.22, "O6": -1.26, "O7": -1.27, "O8": -1.26}, "mean_basin_volumes_Å3": {"Cs": 35.8, "Sc": 8.4, "H": 1.8, "As": 7.7, "O": 16.5}}, "ground_state": {"method": "r²SCAN", "program": "our DFT code", "energy_above_hull_meV_per_atom": 0, "magnetic_order": "none"}, "run_times": {"this_property": ["Our DFT code, r²SCAN single point with Bader charges (56 atoms, 48 k-points): 59 s on 16 vCPUs (Intel Xeon)."]}}